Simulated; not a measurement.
{"formula": "Ca2PbUO6", "space_group": "R3", "property": "spin–orbit splittings at the band edges", "method": {"name": "r²SCAN with spin–orbit coupling", "program": "dft", "known_error": "In our tests on 11 semiconductors with no atom heavier than tellurium, r²SCAN's split-off energies were typically 5% under the measured ones (in Carrier and Wei, arXiv:cond-mat/0403409), while its gaps are usually too narrow, and its spin splittings have had only one test against measurement (Sakano et al., arXiv:1205.3005)."}, "notes": ["The bands, and so the gap, were made self-consistent with spin–orbit coupling, with no atom moved.", "Coordinates of k are in the reciprocal axes of the conventional cell.", "The remaining notes are on the crystal's structure and ground state.", "Where empty 5f levels set the gap, that in r²SCAN can be far narrower than a hybrid functional's, and we haven't tested it against measurement.", "With spin–orbit coupling a gap in r²SCAN is usually too narrow, so it needn't be nearer the real one than the gap without."], "caution": "Some of these results are doubtful; see the notes after them.", "values": {"r²SCAN_gap_without_the_coupling_eV": 1.77, "r²SCAN_gap_with_the_coupling_eV": 1.57, "valence_top_at": "near k = (0.37, 0.02, 0.29)", "conduction_bottom_at": "near k = (0, 0, 0.75)", "valence_spin_splitting_meV": 96, "valence_spin_splitting_coefficient_α_eV_Å": 0.34, "conduction_spin_splitting_meV": 66}, "structure": {"cell": {"a": 5.914, "c": 15.554}, "sites": [["Ca", "3a", 0, 0, 0], ["Ca", "3a", 0, 0, 0.4865], ["Pb", "3a", 0, 0, 0.2156], ["U", "3a", 0, 0, 0.6967], ["O", "9b", 0.0142, 0.736, 0.6096], ["O", "9b", 0.0113, 0.3694, 0.4278]], "relaxed_in": "r²SCAN", "starting_structure": "a calculated one from the Alexandria database"}, "ground_state": {"method": "r²SCAN", "program": "dft", "energy_above_hull_meV_per_atom": 81, "magnetic_order": "none"}, "notes_on_the_results": {"notes": ["r²SCAN's gap with the coupling, 1.57 eV, is well under HSE06's with spin–orbit coupling, 2.90, which can make the spin splittings many times too large.", "Without the coupling, neither edge is a threefold level that lies clear of the other bands, so no split-off energy is given.", "Spins at the valence edge: the band's two branches lie 96 meV apart. The edge lies 0.165 Å⁻¹ from the zone-boundary point k = (0.5, 0, 0.5), where time reversal makes them meet, and 27 meV higher than the band there. Near that point they part by 2αk, with a linear coefficient α of 0.34 eV Å roughly along [3 2 0], 0.18 along [1 1 −2], and 0.05 at right angles to both. The spins mix Rashba's pattern with a radial one. Their component along any one axis makes up at most 74% of their squared length, with each direction of k weighted by its splitting squared. The points that are equivalent to it, or nearly, have other axes, and over them all the share is 38%. Rashba's pattern makes up 21% of the spins' squared length, with the same weights.", "Spins at the conduction edge: the band's two branches lie 66 meV apart, with their spins along [0 0 1]. The edge is a valley away from the k-points at which time reversal makes them meet, so it has no linear coefficient. Of such points the band comes nearest to the edge at the zone-boundary point k = (0.5, 0, 0.5), 18 meV higher, near which its branches part by 2αk, with α of 0.11 eV Å roughly across [3 −3 1] and next to nothing along it."]}, "run_times": {"this_property": ["r²SCAN+SOC single point with band energies (10 atoms, 4×4×4 k-mesh, with a search for the band edges over many further k-points): 9 s on 16 vCPUs (AMD EPYC)."]}}